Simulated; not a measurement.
{"formula": "Y3Ni2Pd", "space_group": "P4/mmm", "property": "Bader charges", "method": {"name": "r²SCAN, with Bader's analysis of the density", "program": "our DFT code", "known_error": "In our tests on over 100 crystals, our DFT code's and VASP's mean charges of an element differed by 0.01 e in the median, and by about 0.3 e at most, in perchlorates, where our DFT code's match a calculation with all the electrons."}, "notes": ["Sites are numbered by element in the order of the structure's list, and are given only where an element's atoms differ by 0.05 e or more.", "A Bader charge is not an oxidation state: in a salt it's usually smaller, and in an alloy it also counts how the atoms share the space.", "Our own script averages the atoms' charges, and gives any maximum of the density on a bond between two like atoms of a non-metal or metalloid to those atoms.", "Electrons between the atoms, as in an electride, count as an atom's unless the density has a maximum there."], "values": {"mean_charges_e": {"Y": 1.54, "Ni": -1.53, "Pd": -1.57}, "charges_of_unlike_sites_e": {"Y1": 1.51, "Y2": 1.56}, "mean_basin_volumes_Å3": {"Y": 15.6, "Ni": 23.1, "Pd": 26.3}}, "structure": {"cell": {"a": 3.407, "c": 10.282}, "sites": [["Y", "1a", 0, 0, 0], ["Y", "2g", 0, 0, 0.3246], ["Ni", "2h", 0.5, 0.5, 0.1641], ["Pd", "1d", 0.5, 0.5, 0.5]], "relaxed_in": "r²SCAN", "starting_structure": "a calculated one from the Alexandria database"}, "ground_state": {"method": "r²SCAN", "program": "our DFT code", "energy_above_hull_meV_per_atom": 55, "magnetic_order": "none"}, "run_times": {"this_property": ["Our DFT code, r²SCAN single point with Bader charges (6 atoms, 726 k-points): 28 s on 4 vCPUs (Intel Xeon)."]}}